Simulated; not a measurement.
{"reaction": "PMe → P + Me", "what": "Loss of Me from methylphosphorus as a radical, in the gas", "ligands": {"Me": "methyl"}, "about": "Each species is calculated as one uncharged molecule in vacuum, in its lowest form found, whatever its form in a real solid, liquid or vapour. Molecules are chosen to fill series, and some have never been made.", "series": ["Loss of Me from MMe as a radical, in the gas", "Loss of X from PX as a radical, in the gas", "Loss of Me from PMeₙ as a radical, in the gas"], "method": {"program": "The DFT code, in Gaussian basis sets, with all electrons and scalar relativity (X2C).", "structures": "Shapes, conformers and spins were searched with the learned potential OrbMol-v2. The lowest few of each spin were then relaxed in PBE0-D3(BJ), which also gave the harmonic vibrations. That used x2c-TZVPPall on C and H, and the energies' basis on other atoms.", "energies": "Single points on those structures, each with a search for lower electronic states, in x2c-TZVPPall (quadruple zeta from K on) with added diffuse functions, and with no counterpoise correction. Open shells are unrestricted, and so is a singlet where that lowers it. Each species has the spin that is lowest in ωB97M-V, which is the main method. ωB97M(2) is a double hybrid.", "CCSD(T)": "On restricted Hartree–Fock orbitals, in x2c-TZVPPall, plus MP2's change on going to x2c-QZVPPall with added diffuse functions. Hf to Hg instead have cc-pwCVTZ-PP and cc-pwCVQZ-PP, with core potentials. The valence is correlated, with any shells just under it, and the rest is frozen. It isn't extrapolated to a complete basis.", "thermal_terms": "An ideal gas at 1 bar, of rigid rotors with PBE0-D3(BJ)'s unscaled harmonic vibrations. The entropy of modes under about 100 cm⁻¹ is damped by Grimme's formula. Only one conformer counts, so entropies and free energies of floppy molecules are rough. All the methods share these terms, and the spin–orbit shift.", "charges_and_bond_orders": "Intrinsic charges and spin populations come from the DFT code's own form of intrinsic atomic orbitals, and bond orders are Wiberg–Mayer indices in similar orbitals.", "spin_orbit_coupling": "Only degenerate radicals' first-order lowering is counted, from their PBE0 orbitals, or for a free atom from the DFT code's built-in PBE atom."}, "check_against_measurements": "On 36 measured main-group bond enthalpies (nearly all to H, halogens or alkyls, and none of them to Ga or In), ωB97M-V is off by a mean of 10 kJ/mol (3.1%), and passes the marks that were set beforehand. Its changes between like molecules are 18% off, and 40 of the 40 clear ones have the right sign. The other methods' mean errors are PBE0-D3(BJ) 4.7% on 39, r²SCAN-D4 5.4% on 39, ωB97M(2) 3.3%, CCSD(T) 3.3% on 38. Cases that the two ωB97M functionals were probably fitted to don't count for those.", "check_of_the_search": "Of 139 random reactions that were searched again, with 2.5 times the effort and other random starts, 0 of 263 species and 2 of 32 saddles came out over 4 kJ/mol lower. The largest fall in a barrier was 41 kJ/mol (13%). The reaction enthalpies moved by a mean of 0.1 kJ/mol (0.04%). That leaves out 1 whose repeat hadn't ended.", "products_less_reactants": {"enthalpy_at_298_K_kJ_per_mol": {"ωB97M-V": 276.5, "PBE0-D3(BJ)": 278.8, "r²SCAN-D4": 265.8, "ωB97M(2)": 264.6, "CCSD(T)": 254.8}, "agreement": "The 5 values agree on its sign. They span 24 kJ/mol, or 9% of ωB97M-V's.", "its_parts_kJ_per_mol": {"ωB97M-V electronic energy": 286.2, "spin–orbit shift": 0.0, "PBE0-D3(BJ) zero-point energy": -15.7, "heating to 298 K": 6.0}, "PBE0-D3(BJ)_entropy_at_298_K_J_per_mol_K": 114, "ωB97M-V_Gibbs_energy_at_1_bar_kJ_per_mol": {"298 K": 242, "500 K": 219, "700 K": 194}, "D3(BJ)_dispersion's_part_of_PBE0's_value_kJ_per_mol": 3.8}, "the_broken_bond_in_PBE0-D3(BJ)": {"ligand": "Me", "distances_Å": {"P–C": 1.833}, "bond_order": 1.06, "relaxed_force_constant_N_per_m": 285, "ligand's_intrinsic_charge_e": -0.14, "ligand's_Bader_charge_e": -0.49, "electronic_energy_to_part_the_unrelaxed_fragments_kJ_per_mol": 323, "their_relaxation_afterwards_kJ_per_mol": {"the rest": 0, "the ligand": -35}}, "ceilings_on_the_rate": {"method": "A rough ceiling, as no path was searched: the equilibrium constant, times the rate at which the two products would rejoin if every collision of hard spheres 5 Å across did so, and at most kT/h. A barrier to rejoining, a change of spin or the need to line up makes the real rate lower, perhaps by powers of ten. It's the forward rate alone, in the high-pressure limit, so a small molecule at a reactor's pressure can be far slower, and a surface far faster. The rates aren't checked against measurements, and an error of 10 kJ/mol changes one 8-fold at 300 °C. The methods share their entropies, whose error can be tenfold too, and isn't in the spread.", "200 °C": {"log10_of_the_rate_per_s": {"ωB97M-V": -14.4, "PBE0-D3(BJ)": -14.7, "r²SCAN-D4": -13.2, "ωB97M(2)": -13.1, "CCSD(T)": -12.0}, "spread_across_methods_in_powers_of_ten": 2.7, "in_ωB97M-V": {"set_by": "the products' parting", "ΔH_kJ_per_mol": 279, "log10_of_the_prefactor_of_exp(−ΔH/RT)_per_s": 16.3}}, "300 °C": {"log10_of_the_rate_per_s": {"ωB97M-V": -9.1, "PBE0-D3(BJ)": -9.3, "r²SCAN-D4": -8.1, "ωB97M(2)": -8.0, "CCSD(T)": -7.1}, "spread_across_methods_in_powers_of_ten": 2.2, "in_ωB97M-V": {"set_by": "the products' parting", "ΔH_kJ_per_mol": 279, "log10_of_the_prefactor_of_exp(−ΔH/RT)_per_s": 16.4}}, "400 °C": {"log10_of_the_rate_per_s": {"ωB97M-V": -5.3, "PBE0-D3(BJ)": -5.5, "r²SCAN-D4": -4.5, "ωB97M(2)": -4.4, "CCSD(T)": -3.6}, "spread_across_methods_in_powers_of_ten": 1.9, "in_ωB97M-V": {"set_by": "the products' parting", "ΔH_kJ_per_mol": 280, "log10_of_the_prefactor_of_exp(−ΔH/RT)_per_s": 16.4}}}, "species": [{"species": "PMe", "name": "methylphosphorus", "formula": "CH3P", "spin": "triplet", "⟨S²⟩_in_ωB97M-V": 2.004, "spins_tried": ["singlet", "triplet"], "starts_relaxed": {"by the learned potential": 34, "by DFT, until clearly higher": 6}, "in_PBE0-D3(BJ)": {"bonds_to_the_centre": [{"ligand": "Me", "count": 1, "distances_Å": {"P–C": 1.833}, "bond_order": 1.06, "relaxed_force_constant_N_per_m": 285, "ligand's_intrinsic_charge_e": -0.14}], "centre's_charge_e": {"intrinsic": 0.14, "Bader": 0.49}, "centre's_intrinsic_spin_population": 1.96, "dipole_moment_D": 1.44, "highest_filled_level_eV": -6.57, "orbital_gap_eV": 4.29, "zero_point_energy_kJ_per_mol": 93.9, "entropy_at_298_K_J_per_mol_K": 244, "strongest_harmonic_infrared_bands_[cm⁻¹,km/mol]": [[711, 20], [787, 3], [1436, 21], [3028, 5], [3113, 5]], "atoms_Å": "P 0.000 0.000 0.000; C -1.080 1.459 0.259; H -0.558 2.229 0.832; H -1.983 1.179 0.807; H -1.382 1.891 -0.699"}}, {"species": "P", "name": "phosphorus atom", "formula": "P", "spin": "quartet", "⟨S²⟩_in_ωB97M-V": 3.75, "spins_tried": ["doublet", "quartet"], "electronic_energies_of_other_low_spins_over_this_one_kJ_per_mol": {"broken-symmetry doublet (a mixture of spins, with ⟨S²⟩ = 1.76 in ωB97M-V)": {"ωB97M-V": 79.4, "PBE0-D3(BJ)": 63.1, "r²SCAN-D4": 58.7, "ωB97M(2)": 92.9}}, "in_PBE0-D3(BJ)": {"centre's_intrinsic_spin_population": 3.0, "dipole_moment_D": 0.0, "highest_filled_level_eV": -7.52, "orbital_gap_eV": 4.86, "zero_point_energy_kJ_per_mol": 0.0, "entropy_at_298_K_J_per_mol_K": 163, "atoms_Å": "P 0.000 0.000 0.000"}}, {"species": "Me", "name": "methyl radical", "formula": "CH3", "smiles": "[CH3]", "spin": "doublet", "⟨S²⟩_in_ωB97M-V": 0.753}], "run_times": ["search over shapes, conformers and spins, with the learned potential OrbMol-v2, 2 runs (4 to 5 atoms): 14 to 15 s each on 4 vCPUs (AMD EPYC).", "PBE0-D3(BJ) relaxations and vibrations, in the DFT code, 3 runs (1 to 5 atoms): 12 to 43 s each on 4 vCPUs (AMD EPYC, Intel Xeon).", "single points in four functionals, with PBE0's charges and bond orders, in the DFT code, 4 runs (1 to 5 atoms): 9 to 16 s each on 4 vCPUs (AMD EPYC).", "CCSD(T) in a triple-zeta basis, and MP2 in a quadruple-zeta one, in the DFT code, 3 runs (1 to 5 atoms): 4 to 8 s each on 4 vCPUs (AMD EPYC).", "PBE0-D3(BJ) single points of the two unrelaxed fragments, in the DFT code (1 atoms): 6 s on 4 vCPUs (AMD EPYC)."]}